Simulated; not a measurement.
{"conductor": "CoAl (CsCl type)", "space_group": "Pm-3m (221)", "shape": "a free-standing wire along [100]", "atoms_in_the_bare_cut's_repeat": "Al3Co3", "nominal_diameter_nm_at_PBEsol's_lattice": 0.55, "series": ["The wires of CoAl (CsCl type) along [100]"], "about": "The ballistic conductance counts the channels that are open along the current, with the atoms at rest. It's the most that this perfect periodic structure could pass, with ideal contacts, and isn't a resistivity: a real line conducts far less once it's longer than a mean free path, and roughness can scatter its surface's states most.", "method": "Plane-wave PAW DFT in VASP, in PBEsol and RPBE, at 450 eV, with the datasets Al and Co, about 11 Å of vacuum and no dipole correction. The structure is PBEsol's, and in RPBE it's scaled evenly to that method's own bulk volume, without being relaxed again. The self-consistent run, which gives the work function, has a Gaussian smearing of 0.06 eV, and k-points that span 60 Å or more. In its fixed potential we took the bands and their slopes at 86 k-points in PBEsol, on a mesh that is 4 times as fine near the Fermi level. Our own script then continued each level linearly across its cell of that mesh, found the chemical potential at 300 K, and averaged the number of open channels over the electrons' energies. The bulk's values are calculated likewise, along the same direction. The nominal diameter and cross-section are those of a cylinder that holds the conductor's atoms at the bulk's mean volume for an atom. The excess energy is at 0 K, over as much of the bulk crystal as its atoms make. 1 fΩ m² is 10⁻¹⁵ Ω m², and one quantum is 77.5 µS.", "structure_found_by": "Of the round cuts of about this diameter through the crystal, we took the one that breaks the fewest bonds for its girth and keeps near the formula, by a count of bonds and not by DFT. It keeps PBEsol's bulk lattice along its axis, in the shortest repeat. PBEsol relaxed all its atoms, both as cut and from a shaken start with no symmetry. The shaken one ended no lower, to within 4 meV, so PBEsol then relaxed the other. Longer repeats and other packings weren't searched, so it needn't be the lowest form, and a real wire might reconstruct or break up. PBEsol's relaxation has 0.1 eV of smearing, and k-points that span 40 Å or more. With those it also tried a start with parallel moments and one with mixed signs. The cell is 0.013 eV lower with moments, so it was relaxed again with them, and the other methods start from those. Each method's final run also started from larger moments, whose state is taken, with no further relaxation, if it's over 3 meV lower. PBEsol was also searched again with its final run's settings, from parallel and mixed moments, and the lowest settled state is taken if it's over 3 meV lower, in that method alone and with no further relaxation. Another magnetic order may be lower still.", "tests": "Our sums gave free electrons' exact conductance within 1% in one, two and three dimensions, but they can miscount at a node or a small gap, usually upwards, unless the mesh there is very fine. Several metals' bulk conductances are within about 1% of those that a second code, our DFT code, gave by another method, and CoSi's and CuAl2's within 3%. A finer mesh moved most tested bulks' by at most about 1%. In six wires, of Cu, Ru, Mo, NiAl, CoSi and NbAs, a cutoff of 600 eV, 5 Å more vacuum or denser k-points in the self-consistent run moved r²SCAN's conductance by at most 1.3%, its excess energy by 0.2% and its work function by 0.09 eV (2%). Two other settings matter more. ", "lab_check": "The conductance hasn't been checked against measurements. The work functions missed our check, on 24 clean faces of ten elements, in films of 1.5 nm or more, against Derry, Kern and Worth's recommended values (as arXiv:1902.07811 quotes them). On average r²SCAN's were 0.28 eV (5.9%) off, PBEsol's 0.20 eV (4.2%) and RPBE's 0.41 eV (8.7%), mostly too low, where our mark was 5%. Their changes between faces were 38 to 43% off, against a mark of 35%, though about 89% had the right sign.", "doubts": ["Some of these results are doubtful; see the notes after them."], "results": {"PBEsol": {"ballistic_conductance_along": {"[100]": {"in_quanta_of_2e2_over_h": 3.21, "per_area_of_the_cross_section_per_fOhm_m2": 1.04, "the_bulk's_per_fOhm_m2": 0.486, "over_the_bulk's": 2.14, "quanta_with_the_chemical_potential_shifted_by_eV": {"-0.2": 4.89, "-0.1": 3.92, "+0.1": 3.52, "+0.2": 3.85}, "percent_in_the_up_spin": 48, "conductivity_over_the_bulk's_if_all_states_had_one_lifetime": 1.66}}, "density_of_states_at_the_chemical_potential_per_eV_and_atom_of_the_conductor": 0.779, "the_bulk's_density_of_states": 0.343, "work_function_eV": 4.16, "excess_energy_eV_per_atom": 1.51, "excess_energy_per_nominal_surface_J_m2": 2.97, "moments_in_the_atoms'_spheres_muB": {"least": -0.01, "most": 0.59, "sum": 0.96}}, "r²SCAN": {"no_result": "Its self-consistent run in r²SCAN didn't converge."}, "RPBE": {"lengths_scaled_by": 1.0172, "ballistic_conductance_along": {"[100]": {"in_quanta_of_2e2_over_h": 3.11, "per_area_of_the_cross_section_per_fOhm_m2": 0.975, "the_bulk's_per_fOhm_m2": 0.467, "over_the_bulk's": 2.09, "quanta_with_the_chemical_potential_shifted_by_eV": {"-0.2": 5.36, "-0.1": 4.16, "+0.1": 3.13, "+0.2": 3.93}, "percent_in_the_up_spin": 49, "conductivity_over_the_bulk's_if_all_states_had_one_lifetime": 1.66}}, "density_of_states_at_the_chemical_potential_per_eV_and_atom_of_the_conductor": 0.827, "the_bulk's_density_of_states": 0.374, "work_function_eV": 4.04, "excess_energy_eV_per_atom": 1.267, "excess_energy_per_nominal_surface_J_m2": 2.41, "moments_in_the_atoms'_spheres_muB": {"least": -0.02, "most": 0.77, "sum": 1.29}}}, "agreement_on_the_conductance_per_area": {"[100]": {"range_across_methods_as_percent_of_their_mean": 7, "it_is": "above the bulk's in every method"}}, "inside_the_wire": {"about": "In PBEsol. The shares of the conductance along [100] weigh each state by its projections on the atoms' spheres, which favour d orbitals.", "a_bond_joins_atoms_of_the_ideal_cut_within_A": 2.93, "percent_of_the_bulk's_bonds_lost": 43, "mean_change_in_a_bond's_length_percent": -2.1, "widest_distance_across_between_nuclei_A": 4.2, "percent_of_atoms_that_lost_a_bond": 100, "percent_of_the_conductance_on_those": 100}, "structure_in_PBEsol": {"repeat_A": [[2.8232, 0.0, 0.0]], "currents'_directions": {"[100]": [1.0, 0.0, 0.0]}, "atoms_A": [["Co", 0.0, 3.229, 6.066], ["Al", 1.412, 4.702, 7.538], ["Al", 1.412, 1.839, 7.336], ["Co", 0.0, 3.156, 8.659], ["Al", 1.412, 4.5, 4.677], ["Co", 0.0, 5.825, 5.993]], "their_moments_muB": [0.56, -0.01, -0.01, 0.19, -0.01, 0.2]}, "notes_on_the_results": {"doubts": ["Its moments gain only 13 meV, on few k-points, and weren't checked on denser ones, which removed some such gains in other wires."]}, "run_times": ["PBEsol relaxation of a bulk crystal, in VASP (2 atoms): 5 s on 16 vCPUs (AMD EPYC).", "PBEsol bands of a bulk crystal, in VASP (2 atoms): 82 s on 16 vCPUs (AMD EPYC).", "r²SCAN relaxation of a bulk crystal, in VASP, 2 runs (2 atoms): 16 to 30 s each on 16 vCPUs (AMD EPYC).", "r²SCAN bands of a bulk crystal, in VASP (2 atoms): 194 s on 16 vCPUs (AMD EPYC).", "RPBE relaxation of a bulk crystal, in VASP, 2 runs (2 atoms): 6 to 12 s each on 16 vCPUs (AMD EPYC).", "RPBE bands of a bulk crystal, in VASP (2 atoms): 70 s on 16 vCPUs (AMD EPYC).", "PBEsol relaxation of a wire, in VASP, 4 runs (6 atoms): 24 to 91 s each on 16 vCPUs (AMD EPYC).", "PBEsol single point of a wire, in VASP, 5 runs (6 atoms): 36 to 118 s each on 16 vCPUs (AMD EPYC, Intel Xeon).", "PBEsol bands of a wire, in VASP (6 atoms): 366 s on 16 vCPUs (AMD EPYC).", "PBEsol single point of a bulk crystal, in VASP (2 atoms): 11 s on 16 vCPUs (Intel Xeon).", "single point or bands in VASP, with no result: 5,231 s on 16 vCPUs (Intel Xeon).", "r²SCAN single point of a wire, in VASP (6 atoms): 705 s on 16 vCPUs (AMD EPYC).", "r²SCAN single point of a bulk crystal, in VASP (2 atoms): 35 s on 16 vCPUs (AMD EPYC).", "RPBE bands of a wire, in VASP (6 atoms): 562 s on 16 vCPUs (Intel Xeon).", "RPBE single point of a wire, in VASP (6 atoms): 95 s on 16 vCPUs (Intel Xeon).", "RPBE single point of a bulk crystal, in VASP (2 atoms): 20 s on 16 vCPUs (AMD EPYC)."]}